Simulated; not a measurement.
{"film": "Mo2N", "face": "β-Mo₂N(001)", "precursor": "MoO2Br2", "co_reactants": ["(CH3)2NNH2"], "about": "A calculated cycle of thermal atomic layer deposition (ALD), in growth on one face of the film itself, so it says nothing of nucleation on another material. Its values are calculated, and use a measurement only where they say so. The precursor and the process may never have been tried, and volatility wasn't calculated. * marks an adsorbed species, (g) a gas and (s) a solid. Formulas show which atoms are joined, and no multiple bonds.", "caveat": "In rev-vdW-DF2's tests of this slab with Cl, CO and an adatom, a finer k-mesh than the energies' moved an energy of adsorption by up to 0.03 eV (1.3%), a wider cell (where the site was the same) by 0.01 eV (0.4%), and more held layers by 0.01 eV (0.6%), where the percentages are of those energies' mean size. In rev-vdW-DF2 3.5% of the bulk crystal's phonon modes are imaginary, down to 125i cm⁻¹, so it may distort, though this slab didn't. By that functional's static energies this ending would take up more N wherever the film is stable, so a lone fragment here binds to a face that would probably be partly covered. Vibrations are taken on a rigid slab, so by the reduced mass the stretch of a bond to one of its N, other than H's, can be a quarter or more too low. The film is taken to be this form of the crystal, though it may grow in another, or be amorphous.", "series": ["Thermal ALD on β-Mo₂N(001) with (CH3)2NNH2, in which the metal's precursor changes", "Thermal ALD on β-Mo₂N(001) from MoO2Br2, in which the co-reactant changes", "Thermal ALD from MoO2Br2 and (CH3)2NNH2, in which the film or its face changes"], "conditions": "MoO2Br2 at 10 Pa for 2 s, then (CH3)2NNH2 at 100 Pa for 10 s, each followed by 5 s in vacuum.", "method": {"slab": "The slab was cut from the crystal at rev-vdW-DF2's lattice (a = 4.244, c = 7.987 Å), and is 10.3 Å thick, with its lowest 67% of atoms held and Mo and N outermost. In rev-vdW-DF2 it had the lowest surface energy of 12 endings with the film's own formula, of 8 low-index faces that aren't polar, each in its smallest cell.", "dft": "Plane-wave PAW DFT in our DFT code. Each adsorbed fragment and each step was calculated alone on a slab about 11 to 14 Å wide. Learned potentials proposed poses and paths, and rev-vdW-DF2 gave the structures and the adsorbates' harmonic vibrations. r²SCAN+rVV10, optB88-vdW and RPBE are single points on those. optB88-vdW is close kin to rev-vdW-DF2, so their agreement shows little. RPBE has no dispersion, and can leave a molecule unbound on those structures, which acts as a false barrier to its landing, so its kinetics means little for bulky precursors.", "network": "The steps were listed by rule: the loss of each ligand, the scissions of small fragments, chosen transfers of H and of ligands, and the ways to volatile products. A step outside that list may be faster. A metal complex or silane that any of our cycles doses is taken only in the pose in which it lands, even where a step makes it on the face. Some have a form that is lower by 0.2 to about 2 eV, so such a step can be far too slow. A larger ligand breaks down only by the one or two routes that a rough search with the learned potential PET-MAD found easiest, and takes H in one order. That choice matters: for one Ru precursor, adding other cycles' carbon fragments cut the growth 7 to 600 times, and the precursor's own deposition thousands of times. On a nitride the metal can also take one NH3, or a fragment of it, which may have fewer H as ligands leave. It keeps that while its other ligands leave in one assumed order. The metal and its N then join a nitride as at a kink, bare or with one adsorbed O, or in the further run with one halogen, and nitrides can grow in every run. No N bridges two adsorbed metal atoms, and the slab's own N can be bonded to, but leaves only by way of the solid. An amine or a hydrazine gives the metal N only by breaking on the face. For crowding, species with only N, H and the metal count as a co-reactant's, whichever reactant brought their N.", "rates": "Harmonic transition-state theory, on the adsorbates' own modes less a saddle's lowest, with those under 50 cm⁻¹ raised to that, and ideal gases with their full entropy. There's no tunnelling, and equivalent paths count once. Diffusion and a molecule's landing in its adsorbed state are assumed to have no barrier. An atom joins or leaves a solid, with no barrier, as a bare adatom. On a flat face a lone one usually lies well above the solid, so the last ligand may leave more easily at a real step or island. A metal atom can also do so with one of the face's O, as at a kink, and in a further run with one halogen. Either can give etching, which may or may not be real. Where DFT's layers of a compound film's own elements, or of Al or Zn, gather into islands, atoms also pass straight between those and the solids, which can speed etching as well as growth, though a step's values are a lone adatom's. Other atoms first have to leave theirs.", "simulation": "Our own mean-field rate equations, with 15 sites a nm² and nothing fitted to measurements, ran from the clean face for up to 100 cycles. Residues can go on building up for thousands, so even a growth that isn't marked as still changing may later fall, or stop. By-products never return, one with a metal, Si or B but no C or H leaves no faster than its vapour pressure in that functional allows (where it isn't also a reactant, and the calculated solids and 100 Pa of O2 can make it up; RPBE's is often many powers of ten above the others', and can give false etching), and the face keeps its structure. In a cycle, residues stay on top and block the face, and a solid that their chemical potentials favour is only noted. The precursor was also run by itself, on the steps that all its cycles on this face share, and once more with its metal's carbides, nitrides, oxides and phosphides free to grow and one atomic layer of the film within reach. Any carbon of its own can also become graphite, with no barrier, in a third such run, and in no other. In those three its own O, and its N except on a nitride, are crowded as its other fragments are. No other solid has a surface of its own, so the model can miss the growth of an oxide that ends a real window. The cycles ended sooner only where they repeated exactly, or were very slow to integrate. Any others are marked as still changing if their deposit varied by over 5% plus 0.005 atoms a nm² in the last 30, unless they swing. A swing's mean can depend on the time steps. The metal and each calculated compound of the film's two elements can grow, with no barrier to nucleation or to mixing, though a bare metal atom reaches a compound only through its pure solid, and one atomic layer of the earlier film can react in each cycle, or in the whole of a reactant's run by itself. Many windows rest on that depth. Bare foreign adatoms that are under 1e-20 a site name no solid, unless the face also holds islands of them, or bare carbon chains.", "crowding": "A fragment's binding weakens as in DFT's layers of it, or of one with the same two or more atoms other than H, and steeply beyond the densest, which a small cell can make too sharp for a large ligand. Any other, and NH3, is raised by the layer's spreading pressure times its van der Waals footprint, and if it's volatile by at most its binding. Any attraction in DFT's layers is left out, unless single atoms gather into islands. A gas with a calculated vapour pressure counts as volatile above 1e-4 Pa, a sharp switch that can itself start or stop the growth. Only this cycle's own layers lend their curves, so another cycle on this face may crowd the same fragment differently. A molecule that may lie on top of the layer takes almost no room, so one that evaporates slowly can pile up past a layer. A metal complex's saddle is raised as its reactants are, and any other by the mean of its two sides. There are no hydrogen bonds between unlike species, so NH3 and H2O are hindered too much. In 5678 of our rev-vdW-DF2 calculations of a fragment or a saddle in a layer of another, made after this rule was chosen, the mean rise was 0.52 eV, and 0.80 eV by this rule, whose mean error was 0.50 eV (77% of the rises' mean size). 40% of those layers were of O, CO, Cl or F, and 75% on pure metals. A full layer can jam, since a step's products need their whole size in it, which can give a false lack of growth. Growth can be very sensitive to those sizes: making one residue 7% smaller cut one cycle's a hundredfold, and giving fragments that differ only in H their own sizes, in place of one, moved some onsets by over 200 K, in several functionals alike. The model also assumes that H crowds only H, that bare metal atoms crowd only each other, that a co-reactant's own O, N, halogen, Si, B, Al or Zn species crowd only each other (but for O beside a halide or oxide precursor), and that all the rest crowd each other. In DFT's layers those groups do crowd each other. The assumption stands in for a real layer's defects and for reactions on top of it, so the groups' amounts can add up to more than a real face holds. One further run has a single group. Where a layer was calculated in two cells, and its lone fragment binds more strongly in the wider one than in the narrower, that gain is left out, as is any smaller repulsion."}, "checks_against_measurements": ["This model missed our pass mark against published processes (70% of each outcome right, and temperatures within 50 K, better than guessing their median and 75% in order). So did an earlier version, whose cases guided its changes. It ran at its own doses, on flat faces, and is fitted to no case, but wasn't built blind to any. Growth counted, self-limited or not, at any temperature that the paper tried, unless one foreign solid stayed favoured. The figures are rev-vdW-DF2's. Its new cases are too few for a pass. Of 6 processes that grew the metal, it grew it in 3, but all of those are just old cases with one more dose. In 6 that grew an oxide or a nitride, it grew no metal, but nothing else either. For 7 precursors, its temperatures of decomposition were a mean 219 K from the published ones (42% of the absolute temperature; +162 K with its sign), or 120 K (23%; +40 K) if their carbon can become graphite, against 85 K for guessing their median. Many of the published ones are only upper bounds, and one is disputed. On the old cases, which are no test of the changes, it grew the metal in 19 of the 24 that did (RPBE in 4, and rev-vdW-DF2 in 2 if every adsorbate crowds every other), and wrongly in 3 of the 11 that didn't. It was off by 78 K (16%; +58 K) in 18 lowest reported temperatures of growth, against 47 K for guessing, and by 267 K (50%; +255 K) in 8 of decomposition, or 126 K (24%; +37 K) with graphite, against 86 K. Temperatures outside 50 to 650 °C count as those ends, and without graphite 9 of the 15 precursors didn't decompose below 650 °C. Most of the processes that grew the metal burn the ligands of Ru, Rh or Ir, and none confirms the model's growth from a chloride, or of a silicide or an aluminide.", "The model also missed our pass mark on published processes for Co, Cu, Ni, Pt, W and four nitrides, with no silicide or aluminide among them. They were listed beforehand, but the model was then changed after runs on closely related cycles, and a few weren't calculated. In rev-vdW-DF2 it grew the metal in 13 of 15 that did (7 if every adsorbate crowds every other, and 4 in RPBE), though two of those were only a Cu precursor's own decomposition. The count stayed at 13 until more of nitrogen's steps were added, which made it 14, but that came after these results had been seen, so the gain is no test. It grew the metal in just 2 of 12 more that had been set aside as poorer tests. It grew a conducting nitride in 2 of 10 that did, and only from 450 °C. Of 28 that gave an oxide, another nitride or nothing, it wrongly grew the conductor in 11 (4 with that crowding), and nothing in 14. With O₂ or O₃ as the only co-reactant, all 12 processes of Co, Cu, Ni and W really gave oxides, but it gave the metal in 7. It was off by a mean 122 K (23% of the absolute temperature; +89 K with its sign) in 11 lowest reported temperatures of growth, most of all on the nitrides, against 79 K for guessing their median. In 11 temperatures of decomposition, many only bounds and none on Cu or Ni, it was off by 264 K (51%; +264 K), or 135 K (26%; +84 K) with graphite, against 66 K. Those figures count as 650 °C the 2 that didn't grow below that, and the 7 that didn't decompose (1 with graphite).", "Against the tabulated enthalpies of 26 whole reactions of 12 precursors (halides, carbonyls and RuO₄), for each molecule of precursor, the mean absolute error was 1.57 eV (47% of the mean size) in rev-vdW-DF2, 1.59 (47%) in r²SCAN+rVV10, 1.94 (57%) in optB88-vdW and 1.76 (52%) in RPBE. Every one was too far uphill in every method, so the methods' spread doesn't show this error. VASP repeated three of them in all but RPBE, and was a further 0.05 to 0.36 eV uphill (2% to 13% of the error). In rev-vdW-DF2, 93 differences between them of over 0.3 eV (5.1 on average) were 15% off, and 95% had the right sign. So rev-vdW-DF2 missed our pass mark (0.5 eV and 15%). For 3 that burn two precursors' ligands, the mean absolute error was 5.53 eV (8.9% of the mean size) in rev-vdW-DF2, 4.46 (7.1%) in r²SCAN+rVV10, 5.67 (9.1%) in optB88-vdW and 4.88 (7.8%) in RPBE. So rev-vdW-DF2 missed our pass mark (the same).", "Against 15 barriers of small molecules on Ru, Rh, Ir and NiAl, derived from measurements (three are those of functionals that match molecular beams, one of them RPBE), the mean absolute error was 0.41 eV (46% of the mean size) in rev-vdW-DF2, 0.50 (55%) in r²SCAN+rVV10, 0.35 (39%) in optB88-vdW and 0.16 (18%) in RPBE. On average rev-vdW-DF2 put the 7 from the gas 0.56 eV (77%) too low, the 5 splittings on the surface 0.29 eV (31%) too low and the 3 recombinations 0.28 eV (22%) too high. In rev-vdW-DF2, 29 differences between them of over 0.2 eV (0.87 on average) were 58% off, and 86% had the right sign. So rev-vdW-DF2 missed our pass mark (0.2 eV and 25%, with differences under 50% off and 85% right in sign). RPBE met it. Trends between faces are barely tested. No measured case had a halogen, a precursor or a large ligand, or was on Mo or a silicide.", "Against 9 binding energies of H, O and small molecules on Ru, Rh and Ir, derived from measurements, the mean absolute error was 0.33 eV (29% of the mean size) in rev-vdW-DF2, 0.49 (43%) in r²SCAN+rVV10, 0.33 (29%) in optB88-vdW and 0.29 (25%) in RPBE. In rev-vdW-DF2, all of them were too strong. RPBE's error is mostly that of NH₃ and two alkanes, which it binds too weakly or not at all. In rev-vdW-DF2, 7 differences between them of over 0.2 eV (0.61 on average) were 25% off, and 100% had the right sign. So rev-vdW-DF2 missed our pass mark (0.2 eV and 25%, with differences under 50% off and 85% right in sign). Trends between faces are barely tested. No measured case had a halogen, a precursor or a large ligand, or was on Mo or a compound."], "this_network": {"fragments": 123, "steps": {"with a saddle": 232, "with no saddle on their lowest proposed path": 5, "with an estimated top": 15, "dropped, since a fragment of theirs falls apart by itself": 5, "left out for want of a value": 5}, "layers": 18, "left_out": ["MoO2(HBr)(NH)Br* → MoO2(NH)Br* + HBr*", "MoO2(HBr)NBr* → MoO2NBr* + HBr*", "MoO2(NH3)Br2* → MoO2(HBr)(NH2)Br*", "MoO2(NH)Br2* → MoO2(HBr)NBr*", "MoO2NBr* + H* → MoO2N* + HBr*"]}, "how_steps_are_given": "Each functional's list is the reaction energy and the barrier (electronic, in eV), and log10 of the rate constant per second at 200, 300 and 400 °C. All are for the bare face, and count from reactants that lie apart, so crowding changes them. A rate is the constant times each reactant's coverage, and a landing's is for one site at its dose's pressure. The bonds and the prefactor are rev-vdW-DF2's, and the prefactor goes with the electronic barrier at 300 °C. The lists of fastest steps rank only scissions, chosen transfers and desorption, and not additions or most other reverse steps, which may be faster.", "cycle": {"simulation": "rev-vdW-DF2's at 425 °C", "outcome": "self-limited growth, off the film's composition, with solid C favoured", "its last cycle's balance for each Mo atom, to two figures, without traces but with side reactions, which an endless supply of gas can make huge": "1.8 MoO2Br2(g) + 2.6 (CH3)2NNH2(g) → MoN(s) + 0.79 MoOBr3(g) + 0.068 CH3NCH2(g) + 0.26 CO2(g) + 0.59 Br2(g) + 2.5 HCN(g) + 2.3 CO(g) + 8.9 H2(g) + 0.79 N2(g)", "doubt": "For its gases to leave at 425 °C, the model's crowding has to weaken their binding: MoOBr3's by at least 2.7 eV and Br2's by at least 3.2 eV. On a real face they may stay, or react in another way.", "route": "One closed route along that cycle's net flows, for one unit of MoN. Others run beside it, so its net reaction needn't be the balance.", "net": {"reaction": "MoO2Br2(g) + 2 (CH3)2NNH2(g) → MoN(s) + Br2(g) + 2 HCN(g) + 2 CO(g) + 7 H2(g) + 1/2 N2(g)", "electronic energy, and free energy at 200, 300 and 400 °C with each gas at 1 bar, in eV": {"rev-vdW-DF2": [7.2, -0.5, -1.75, -3.01], "r²SCAN+rVV10": [8.13, 0.43, -0.81, -2.07], "optB88-vdW": [6.9, -0.81, -2.05, -3.31], "RPBE": [7.01, -0.69, -1.94, -3.2]}, "agreement": "The functionals agree on the sign at 300 °C, where they differ by up to 1.24 eV, or 76% of its mean size."}, "doses": [{"dose": "MoO2Br2", "sum": "MoO2Br2(g) + 2 Br* → MoO2Br2* + Br2(g)", "steps": [{"step": "MoO2Br2(g) → MoO2Br2*", "rev-vdW-DF2": [-5.51, 0.0, 3.7, 3.6, 3.6], "r²SCAN+rVV10": [-6.13, 0.0, 3.7, 3.6, 3.6], "optB88-vdW": [-5.53, 0.0, 3.7, 3.6, 3.6], "RPBE": [-3.61, 0.0, 3.7, 3.6, 3.6]}, {"step": "2 Br* → Br2(g)", "note": "No minimum was found for Br2*, whose pieces stand for it.", "rev-vdW-DF2": [5.47, 5.47, -42.7, -32.7, -25.7], "r²SCAN+rVV10": [5.96, 5.96, -48.0, -37.1, -29.4], "optB88-vdW": [5.49, 5.49, -42.9, -32.9, -25.9], "RPBE": [4.34, 4.34, -30.7, -22.8, -17.3], "log10_prefactor": 15.4}]}, {"dose": "(CH3)2NNH2", "sum": "MoO2Br2* + 2 (CH3)2NNH2(g) → MoN(s) + 2 HCN(g) + 2 CO(g) + 7 H2(g) + 1/2 N2(g) + 2 Br*", "steps": [{"step": "(CH3)2NNH2(g) → (CH3)2NNH2*", "times": "2", "rev-vdW-DF2": [-1.85, 0.0, 5.0, 5.0, 4.9], "r²SCAN+rVV10": [-2.02, 0.0, 5.0, 5.0, 4.9], "optB88-vdW": [-1.9, 0.0, 5.0, 5.0, 4.9], "RPBE": [-0.53, 0.0, 4.7, 4.0, 3.5]}, {"step": "(CH3)2NNH2* → N(CH3)2* + NH2*", "times": "2", "rev-vdW-DF2": [-1.8, 0.19, 11.6, 11.9, 12.1], "r²SCAN+rVV10": [-1.93, 0.26, 10.9, 11.3, 11.6], "optB88-vdW": [-1.86, 0.17, 11.9, 12.1, 12.3], "RPBE": [-1.76, 0.2, 11.5, 11.8, 12.0], "bonds_at_the_saddle": "N–N 1.78 Å", "log10_prefactor": 13.6}, {"step": "N(CH3)2* → CH3NCH2* + H*", "times": "2", "rev-vdW-DF2": [-0.66, 0.49, 8.9, 9.6, 10.0], "r²SCAN+rVV10": [-0.59, 0.54, 8.4, 9.1, 9.7], "optB88-vdW": [-0.51, 0.58, 8.0, 8.8, 9.3], "RPBE": [-0.36, 0.7, 6.7, 7.7, 8.4], "bonds_at_the_saddle": "C–H 1.48 Å", "log10_prefactor": 13.9}, {"step": "CH3NCH2* → CH3NCH* + H*", "times": "2", "rev-vdW-DF2": [-0.07, 0.37, 10.1, 10.6, 11.0], "r²SCAN+rVV10": [-0.01, 0.39, 9.8, 10.4, 10.8], "optB88-vdW": [-0.01, 0.38, 9.9, 10.5, 10.9], "RPBE": [0.0, 0.38, 9.9, 10.5, 10.9], "bonds_at_the_saddle": "C–H 1.74 Å", "log10_prefactor": 13.9}, {"step": "CH3NCH* → CH3NC* + H*", "times": "2", "rev-vdW-DF2": [0.0, 0.5, 9.0, 9.7, 10.3], "r²SCAN+rVV10": [0.07, 0.52, 8.8, 9.6, 10.2], "optB88-vdW": [0.11, 0.57, 8.2, 9.1, 9.8], "RPBE": [0.01, 0.49, 9.1, 9.8, 10.4], "bonds_at_the_saddle": "C–H 1.54 Å", "log10_prefactor": 14.2}, {"step": "CH3NC* → CN* + CH3*", "times": "2", "rev-vdW-DF2": [-0.23, 1.33, -0.1, 2.2, 3.9], "r²SCAN+rVV10": [-0.41, 1.33, -0.1, 2.2, 3.9], "optB88-vdW": [-0.26, 1.29, 0.3, 2.5, 4.1], "RPBE": [-0.08, 1.48, -1.6, 0.9, 2.8], "bonds_at_the_saddle": "N–C 1.95 Å", "log10_prefactor": 13.9}, {"step": "CH3* → CH2* + H*", "times": "2", "rev-vdW-DF2": [-0.22, 0.64, 7.4, 8.4, 9.1], "r²SCAN+rVV10": [-0.15, 0.72, 6.7, 7.8, 8.6], "optB88-vdW": [-0.08, 0.7, 6.9, 8.0, 8.7], "RPBE": [0.0, 0.76, 6.2, 7.4, 8.3], "bonds_at_the_saddle": "C–H 1.70 Å", "log10_prefactor": 14.1}, {"step": "CH2* → CH* + H*", "times": "2", "rev-vdW-DF2": [-0.59, 0.08, 12.5, 12.6, 12.6], "r²SCAN+rVV10": [-0.54, 0.08, 12.5, 12.6, 12.6], "optB88-vdW": [-0.54, 0.1, 12.3, 12.4, 12.5], "RPBE": [-0.53, 0.08, 12.5, 12.5, 12.6], "bonds_at_the_saddle": "C–H 1.48 Å", "log10_prefactor": 13.3}, {"step": "CH* → C* + H*", "times": "2", "rev-vdW-DF2": [-0.25, 0.51, 8.4, 9.2, 9.8], "r²SCAN+rVV10": [-0.2, 0.53, 8.3, 9.1, 9.7], "optB88-vdW": [-0.16, 0.57, 7.8, 8.7, 9.3], "RPBE": [-0.09, 0.61, 7.4, 8.4, 9.1], "bonds_at_the_saddle": "C–H 1.51 Å", "log10_prefactor": 13.8}, {"step": "MoO2Br2* + NH2* → MoO2(NH2)Br2*", "times": "2", "note": "In DFT further bonds parted beyond its top.", "rev-vdW-DF2": [0.68, 1.25, 0.1, 2.4, 4.0], "r²SCAN+rVV10": [0.66, 1.25, 0.0, 2.4, 4.0], "optB88-vdW": [0.65, 1.22, 0.4, 2.7, 4.3], "RPBE": [0.43, 1.01, 2.7, 4.5, 5.9], "bonds_at_the_saddle": "Mo–N 2.85 Å", "log10_prefactor": 13.4}, {"step": "MoO2(NH2)Br2* → MoO2(NH2)Br* + Br*", "times": "2", "rev-vdW-DF2": [-1.36, 0.08, 11.7, 11.8, 11.9], "r²SCAN+rVV10": [-1.35, 0.12, 11.3, 11.5, 11.6], "optB88-vdW": [-1.31, 0.07, 11.8, 11.9, 12.0], "RPBE": [-1.02, 0.06, 11.9, 12.0, 12.1], "bonds_at_the_saddle": "Mo–Br 3.19 Å", "log10_prefactor": 12.5}, {"step": "MoO2(NH2)Br* → MoO2(NH)Br* + H*", "times": "2", "rev-vdW-DF2": [0.42, 1.52, -1.1, 1.5, 3.2], "r²SCAN+rVV10": [0.44, -2.1, 0.6, 2.5], "optB88-vdW": [0.46, 1.56, -1.4, 1.2, 3.0], "RPBE": [0.53, 1.58, -1.7, 1.0, 2.8], "bonds_at_the_saddle": "N–H 1.49 Å", "log10_prefactor": 14.9}, {"step": "MoO2(NH)Br* → MoO2NBr* + H*", "rev-vdW-DF2": [0.3, -2.3, 0.4, 2.4], "r²SCAN+rVV10": [0.32, 1.75, -3.7, -0.7, 1.4], "optB88-vdW": [0.33, 1.64, -2.6, 0.2, 2.2], "RPBE": [0.33, 1.61, -2.3, 0.5, 2.4], "bonds_at_the_saddle": "N–H 1.50 Å", "log10_prefactor": 14.7}, {"step": "MoO2(NH)Br* → MoO2Br* + NH*", "rev-vdW-DF2": [0.07, 1.14, 1.7, 3.8, 5.3], "r²SCAN+rVV10": [0.28, 1.26, 0.4, 2.8, 4.4], "optB88-vdW": [0.1, 1.12, 1.9, 4.0, 5.4], "RPBE": [0.11, 1.06, 2.6, 4.5, 5.9], "bonds_at_the_saddle": "Mo–N 3.19 Å", "log10_prefactor": 13.9}, {"step": "MoO2NBr* → MoO2N* + Br*", "rev-vdW-DF2": [-0.38, 0.02, 12.3, 12.4, 12.4], "r²SCAN+rVV10": [-0.29, 0.02, 12.3, 12.3, 12.4], "optB88-vdW": [-0.34, 0.02, 12.4, 12.4, 12.4], "RPBE": [-0.23, 0.03, 12.2, 12.3, 12.3], "bonds_at_the_saddle": "Mo–Br 3.25 Å", "log10_prefactor": 12.5}, {"step": "MoO2Br* + Br* → MoO2Br2*, with no saddle by assumption", "note": "Many starts of MoO2Br2* fell apart as they relaxed on the learned potential PET-MAD, so the simulation lets it split and rejoin with no saddle, beside any path that has one. DFT didn't test that.", "reaction_energy_eV": {"rev-vdW-DF2": -0.09, "r²SCAN+rVV10": -0.17, "optB88-vdW": -0.11, "RPBE": -0.13}}, {"step": "MoO2N* → MoON* + O*", "rev-vdW-DF2": [0.74, 1.13, 1.2, 3.3, 4.8], "r²SCAN+rVV10": [0.83, 1.19, 0.6, 2.8, 4.4], "optB88-vdW": [0.72, 1.09, 1.7, 3.7, 5.1], "RPBE": [0.91, 1.27, -0.2, 2.2, 3.8], "bonds_at_the_saddle": "Mo–O 2.48 Å", "log10_prefactor": 13.3}, {"step": "MoON* → MoN(s) + O*, as at a kink, with no saddle by assumption", "reaction_energy_eV": {"rev-vdW-DF2": -0.82, "r²SCAN+rVV10": -0.78, "optB88-vdW": -0.75, "RPBE": -0.5}}, {"step": "NH* → H* + N*", "rev-vdW-DF2": [-0.07, 1.09, 2.9, 4.7, 6.0], "r²SCAN+rVV10": [-0.04, 1.09, 2.9, 4.7, 5.9], "optB88-vdW": [-0.01, 1.12, 2.5, 4.4, 5.7], "RPBE": [0.01, 1.11, 2.6, 4.5, 5.8], "bonds_at_the_saddle": "N–H 1.45 Å", "log10_prefactor": 14.3}, {"step": "CN* + H* → HCN*", "times": "2", "rev-vdW-DF2": [0.22, 0.49, 7.1, 8.1, 8.7], "r²SCAN+rVV10": [0.22, 0.46, 7.4, 8.3, 9.0], "optB88-vdW": [0.14, 0.46, 7.4, 8.3, 9.0], "RPBE": [0.16, 0.44, 7.6, 8.5, 9.1], "bonds_at_the_saddle": "C–H 1.55 Å", "log10_prefactor": 12.4}, {"step": "HCN* → HCN(g)", "times": "2", "rev-vdW-DF2": [2.39, 2.39, -8.5, -4.1, -1.0], "r²SCAN+rVV10": [2.56, 2.56, -10.2, -5.5, -2.2], "optB88-vdW": [2.3, 2.3, -7.4, -3.2, -0.3], "RPBE": [1.51, 1.51, 0.9, 3.7, 5.6], "log10_prefactor": 17.0}, {"step": "C* + O* → CO*", "times": "2", "rev-vdW-DF2": [1.06, 2.11, -9.4, -5.5, -2.7], "r²SCAN+rVV10": [1.09, 2.18, -10.2, -6.1, -3.3], "optB88-vdW": [1.08, 2.13, -9.6, -5.6, -2.9], "RPBE": [0.82, 1.9, -7.2, -3.6, -1.2], "bonds_at_the_saddle": "C–O 1.83 Å", "log10_prefactor": 13.1}, {"step": "CO* → CO(g)", "times": "2", "rev-vdW-DF2": [2.04, 2.04, -4.9, -1.2, 1.3], "r²SCAN+rVV10": [2.15, 2.15, -6.2, -2.3, 0.4], "optB88-vdW": [1.93, 1.93, -3.8, -0.3, 2.1], "RPBE": [1.38, 1.38, 2.0, 4.5, 6.2], "log10_prefactor": 16.7}, {"step": "2 H* → H2*", "times": "7", "rev-vdW-DF2": [0.37, 0.56, 6.6, 7.8, 8.6], "r²SCAN+rVV10": [0.29, 0.45, 7.8, 8.8, 9.4], "optB88-vdW": [0.26, 0.44, 7.8, 8.8, 9.4], "RPBE": [0.26, 0.42, 8.0, 8.9, 9.6], "bonds_at_the_saddle": "H–H 1.35 Å", "log10_prefactor": 12.7}, {"step": "H2* → H2(g)", "times": "7", "rev-vdW-DF2": [0.58, 0.58, 9.6, 10.5, 11.2], "r²SCAN+rVV10": [0.69, 0.69, 8.4, 9.5, 10.3], "optB88-vdW": [0.55, 0.55, 9.9, 10.7, 11.3], "RPBE": [0.33, 0.33, 12.3, 12.7, 13.0], "log10_prefactor": 15.6}, {"step": "2 N* → N2*", "times": "1/2", "rev-vdW-DF2": [1.16, 2.63, -15.4, -10.5, -7.1], "r²SCAN+rVV10": [1.11, 2.58, -14.9, -10.0, -6.7], "optB88-vdW": [1.17, 2.56, -14.7, -9.9, -6.6], "RPBE": [1.05, 2.5, -14.0, -9.3, -6.1], "bonds_at_the_saddle": "N–N 2.15 Å", "log10_prefactor": 12.6}, {"step": "N2* → N2(g)", "times": "1/2", "rev-vdW-DF2": [1.45, 1.45, 1.8, 4.4, 6.2], "r²SCAN+rVV10": [1.52, 1.52, 1.1, 3.8, 5.7], "optB88-vdW": [1.38, 1.38, 2.6, 5.0, 6.8], "RPBE": [0.55, 0.55, 11.4, 12.3, 12.9], "log10_prefactor": 17.1}]}]}, "competing_reactions": {"fastest_steps_of_each_reactant_and_ligand": {"MoO2Br2*": [{"step": "MoO2Br2* → MoO2Br* + Br*, with no saddle by assumption", "note": "Many starts of MoO2Br2* fell apart as they relaxed on the learned potential PET-MAD, so the simulation lets it split and rejoin with no saddle, beside any path that has one. DFT didn't test that.", "reaction_energy_eV": {"rev-vdW-DF2": 0.09, "r²SCAN+rVV10": 0.17, "optB88-vdW": 0.11, "RPBE": 0.13}}, {"step": "MoO2Br2* → MoO2Br* + Br*", "rev-vdW-DF2": [0.09, 0.18, 10.8, 11.1, 11.4], "r²SCAN+rVV10": [0.17, 0.18, 10.8, 11.1, 11.4], "optB88-vdW": [0.11, 0.17, 10.9, 11.2, 11.4], "RPBE": [0.13, 0.2, 10.6, 11.0, 11.2], "bonds_at_the_saddle": "Mo–Br 3.31 Å", "log10_prefactor": 12.7}, {"step": "MoO2Br2* → MoOBr2* + O*", "note": "In DFT further bonds parted beyond its top.", "rev-vdW-DF2": [1.3, 1.61, -3.5, -0.5, 1.6], "r²SCAN+rVV10": [1.44, 1.64, -3.8, -0.8, 1.4], "optB88-vdW": [1.3, 1.59, -3.3, -0.3, 1.7], "RPBE": [1.35, 1.6, -3.4, -0.4, 1.7], "bonds_at_the_saddle": "Mo–O 3.30 Å", "log10_prefactor": 13.6}, {"step": "MoO2Br2* → MoO2Br2(g)", "rev-vdW-DF2": [5.51, 5.51, -39.1, -29.0, -22.0], "r²SCAN+rVV10": [6.13, 6.13, -45.7, -34.4, -26.6], "optB88-vdW": [5.53, 5.53, -39.3, -29.2, -22.1], "RPBE": [3.61, 3.61, -18.9, -12.3, -7.8], "log10_prefactor": 19.5}], "(CH3)2NNH2*": [{"step": "(CH3)2NNH2* → N(CH3)2* + NH2*", "values": "as above"}, {"step": "(CH3)2NNH2* → CH3N(CH2)NH2* + H*", "rev-vdW-DF2": [-0.49, 0.63, 7.2, 8.1, 8.7], "r²SCAN+rVV10": [-0.49, 0.68, 6.7, 7.7, 8.4], "optB88-vdW": [-0.43, 0.72, 6.3, 7.3, 8.1], "RPBE": [-0.3, 0.8, 5.4, 6.6, 7.5], "bonds_at_the_saddle": "C–H 1.46 Å", "log10_prefactor": 13.7}, {"step": "(CH3)2NNH2* → (CH3)2NNH2(g)", "rev-vdW-DF2": [1.85, 1.85, -0.8, 2.4, 4.7], "r²SCAN+rVV10": [2.02, 2.02, -2.6, 0.9, 3.4], "optB88-vdW": [1.9, 1.9, -1.2, 2.1, 4.4], "RPBE": [0.53, 0.53, 13.0, 13.1, 13.1], "log10_prefactor": 18.7}]}, "the_precursor_alone": {"about": "One dose and purge of the precursor on the clean face at 400 °C, in rev-vdW-DF2's simulation.", "gases_given_off_less_taken_up_per_nm2": {"MoO2Br2(g)": -2.9, "MoOBr3(g)": 0.011}, "left_on_each_nm2": {"N*": 5.0, "MoO2Br2*": 2.8}, "one_of_its_routes": "MoO2Br2(g) → MoO2Br2*", "steps": [{"step": "MoO2Br2(g) → MoO2Br2*", "values": "as above"}]}, "by_thermodynamics": {"about": "Each reactant's most favourable overall reaction by itself or with the film, whatever its rate, among the calculated solids and this network's gases, by rev-vdW-DF2's free energy at 300 °C.", "MoO2Br2": {"reaction": "Mo2N(s) + MoO2Br2(g) → MoBr2(s) + MoO2(s) + MoN(s)", "electronic energy, and free energy at 200, 300 and 400 °C with each gas at 1 bar, in eV": {"rev-vdW-DF2": [-2.52, -1.26, -1.01, -0.76], "r²SCAN+rVV10": [-3.03, -1.77, -1.52, -1.27], "optB88-vdW": [-2.8, -1.54, -1.29, -1.05], "RPBE": [-0.66, 0.6, 0.85, 1.1]}, "agreement": "The functionals disagree on the sign at 300 °C, where they differ by up to 2.37 eV, or 203% of its mean size."}, "(CH3)2NNH2": {"reaction": "6 Mo2N(s) + (CH3)2NNH2(g) → 2 Mo2C(s) + 8 MoN(s) + 4 H2(g)", "electronic energy, and free energy at 200, 300 and 400 °C with each gas at 1 bar, in eV": {"rev-vdW-DF2": [-3.08, -5.1, -5.33, -5.57], "r²SCAN+rVV10": [-3.04, -5.06, -5.3, -5.54], "optB88-vdW": [-3.21, -5.23, -5.47, -5.71], "RPBE": [-1.44, -3.46, -3.69, -3.93]}, "agreement": "The functionals agree on the sign at 300 °C, where they differ by up to 1.78 eV, or 36% of its mean size."}}, "decomposition_in_the_gas": {"method": "Single points in Gaussian bases in our DFT code, on PBE0-D3(BJ) structures, for the single steps that a search with the learned potential OrbMol-v2 found likeliest. Saddles have transition-state theory's rates, and bonds that break without one a ceiling, from rejoining at every collision. The rates are for 10 Pa of the vapour in 100 Pa of N2, and are forward ones alone, so less is lost where the products rejoin. Surfaces, chains and routes of several steps aren't counted, and can be far faster. Against 5 measured rates of silanes' and aluminium alkyls' eliminations at high pressure, the rates were off by a mean factor of 18.1 in ωB97M-V, 19.8 in PBE0-D3(BJ) and 86.0 in r²SCAN-D4. As free-energy barriers, in ωB97M-V, 8 differences between them of over 0.2 eV (0.68 on average) were 29% off, and 100% had the right sign. So ωB97M-V missed our pass mark (tenfold, with differences under 50% off and 85% right in sign). No transition metal's rate was checked, nor the slowing at low pressure. These rates aren't in the simulation.", "MoO2Br2": {"fastest_at_400_°C": "MoO2Br2 → MoO2Br + Br", "log10 of a ceiling on the calculated channels' forward rate per second at 200, 300 and 400 °C": {"ωB97M-V": [-20.3, -14.4, -10.3], "PBE0-D3(BJ)": [-22.4, -16.1, -11.7], "r²SCAN-D4": [-24.1, -17.5, -12.9], "ωB97M(2)": [-22.9, -16.5, -12.0], "CCSD(T)": [-22.0, -15.8, -11.5]}}, "(CH3)2NNH2": {"fastest_at_400_°C": "(CH3)2NNH2 → N(CH3)2 + NH2", "log10 of a ceiling on the calculated channels' forward rate per second at 200, 300 and 400 °C": {"ωB97M-V": [-9.6, -4.9, -1.7], "PBE0-D3(BJ)": [-8.5, -4.0, -1.1], "r²SCAN-D4": [-6.3, -2.5, 0.1], "ωB97M(2)": [-10.2, -5.3, -2.0], "CCSD(T)": [-9.4, -4.7, -1.6]}}}}, "simulated_growth": {"about": "Simulated every 25 °C. Growth is the metal's atoms a nm² in the last cycle, and counts from 0.15. It's unlimited, as in chemical vapour deposition, if it's over 30 or if a dose of the precursor by itself still deposits over a quarter as much after 200 to 1,900 s of it, on the shared steps, which lack any traps or routes that this cycle's add. That deposit may then still be changing, by tenfold or more. What one reactant deposits otherwise is named at about that share, and etching is a net loss of the metal. Such rates assume an endless supply of gas. Self-limited growth needn't be saturated, since the cycle may clear the residues that stop a reactant by itself. A window is where growth is self-limited, the metal's share of the deposit is within 9 at.% of the film's, the precursor doesn't go on depositing with its residues, and no foreign solid is named. One is named only if it's favoured at the end of every dose (in unlimited growth, of the precursor's), among the elements and the incomplete set of compounds, nearly all binary, that were calculated. The face also has to hold over one atom a nm² of each of its foreign elements, even if only in whole ligands, so a solid may be favoured within a window too. Of several, the one that gains most for each of its atoms is named, though another may be more stable. All four functionals put every checked deposition from a halide, a carbonyl or RuO4 too far uphill, by about half of its enthalpy's mean size, so a lack of growth, or etching, may be false even where they agree.", "doubt": "On a nitride the model has only some of the states through which a real cycle may run, and the metal has to lose its halogens and organic ligands before it joins the film. That can decide the outcome, so a lack of growth may be false. In rev-vdW-DF2 a deposit of another composition grows at 425 to 650 °C, which doesn't count as the film. At 425 °C the solids gain 1.0 N for each Mo. MoO2Br or MoOBr2 leaves as fast as its vapour pressure in the model allows at 475 °C in rev-vdW-DF2; 375 and 500 to 550 °C in r²SCAN+rVV10; 500 to 525 °C in optB88-vdW. That rate is an upper bound, and the pressure can be several powers of ten off, so any etching, onset or end of growth there is unsure. Near or below the simulated amounts of N*, DFT's layers rebuild the face or react, so their saturation is unsure, and a real face may go on reacting.", "rev-vdW-DF2": {"outcomes": {"50 to 200 °C": "no growth of Mo2N, with solid MoO2 favoured", "225 to 400 °C": "no growth of Mo2N, with solid C favoured", "425 °C": "self-limited growth, off the film's composition, with solid C favoured", "450 °C": "self-limited growth, off the film's composition", "475 °C": "self-limited growth, off the film's composition, with solid C favoured", "500 to 650 °C": "self-limited growth, off the film's composition"}, "°C": [100, 150, 200, 250, 300, 350, 400], "Mo in a cycle": [0, 0, 0, 0, 0, 0, 0.12], "N in a cycle": [0, 0, 0.011, 0.043, 0, 0, 0.12], "Mo from the precursor alone": [0, 0, 0, 0, 0, 0, 0], "still_changing_in_the_last_cycle": "225 and 375 °C", "earlier_cycles_that_did_grow_where_the_last_doesn't,_if_ten_or_more": {"400 °C": 20}, "at_400_°C_where_the_cycles_give_no_growth": {"left_on_each_nm2": {"N*": 11, "MoO2Br2*": 1.9, "Br*": 0.67, "C2*": 0.6}, "most_limiting_step": "(CH3)2NNH2* → N(CH3)2* + NH2*, in the dose and purge of (CH3)2NNH2. Its barrier on the bare face is 0.19 eV. Made ten times faster both ways, it raises the growth a few cycles later from 0.12 to 0.26, the most of 28 tried that pile up no residue. Over the last 20 of 200 more cycles the mean growth is 0.27 with that haste, and 0.12 without."}}, "r²SCAN+rVV10": {"outcomes": {"50 to 275 °C": "no growth of Mo2N, with solid MoO2 favoured", "300 to 400 °C": "no growth of Mo2N, with solid C favoured", "425 to 450 °C": "no growth of Mo2N, with solid MoO2 favoured", "475 °C": "self-limited growth, off the film's composition, with solid MoO2 favoured", "500 °C": "self-limited growth, off the film's composition", "525 to 550 °C": "self-limited growth, off the film's composition, with solid C favoured", "575 to 650 °C": "self-limited growth, off the film's composition"}, "°C": [100, 150, 200, 250, 300, 350, 400], "Mo in a cycle": [0, 0, 0, 0, 0, 0, 0.013], "N in a cycle": [0, 0, 0, 0, 0.022, 0, 0.013], "Mo from the precursor alone": [0, 0, 0, 0, 0, 0, 0], "at_400_°C_where_the_cycles_give_no_growth": {"left_on_each_nm2": {"N*": 7.5, "C*": 2.5, "MoO2Br2*": 1.8, "C2*": 0.23}, "most_limiting_step": "MoO2Br2* → MoO2Br2(g), in the dose and purge of (CH3)2NNH2. Its barrier on the bare face is 6.13 eV. Made ten times faster both ways, it raises the growth a few cycles later from 0.013 to 0.025, the most of 2 tried that pile up no residue. Over the last 20 of 200 more cycles the mean growth is 0.019 with that haste, and 0.012 without."}}, "optB88-vdW": {"outcomes": {"50 to 200 °C": "no growth of Mo2N, with solid MoO2 favoured", "225 to 400 °C": "no growth of Mo2N, with solid C favoured", "425 to 450 °C": "self-limited growth, off the film's composition, with solid MoO2 favoured", "475 to 600 °C": "self-limited growth, off the film's composition", "625 to 650 °C": "self-limited growth, off the film's composition, with solid Mo2C favoured"}, "°C": [100, 150, 200, 250, 300, 350, 400], "Mo in a cycle": [0, 0, 0, 0, 0, 0.05, 0.13], "N in a cycle": [0, 0, 0.031, 0, 0, 0.05, 0.13], "Mo from the precursor alone": [0, 0, 0, 0, 0, 0, 0], "still_changing_in_the_last_cycle": "225 and 350 °C", "earlier_cycles_that_did_grow_where_the_last_doesn't,_if_ten_or_more": {"375 °C": 13, "400 °C": 12}, "at_400_°C_where_the_cycles_give_no_growth": {"left_on_each_nm2": {"N*": 11, "MoO2Br2*": 1.9, "Br*": 0.86, "C2*": 0.57}, "most_limiting_step": "2 N* → N2*, in the dose and purge of MoO2Br2. Its barrier on the bare face is 2.56 eV. Made ten times faster both ways, it raises the growth a few cycles later from 0.13 to 0.3, the most of 28 tried that pile up no residue. Over the last 20 of 200 more cycles the mean growth is 0.3 with that haste, and 0.13 without."}}, "RPBE": {"outcomes": {"50 to 425 °C": "no growth of Mo2N", "450 to 600 °C": "etching", "625 to 650 °C": "etching; a dose converts or removes nearly all of the main solid within reach, so the amounts may depend on that assumed depth"}, "°C": [100, 150, 200, 250, 300, 350, 400], "Mo in a cycle": [0, 0, 0, 0, 0, -0.0078, -0.034], "N in a cycle": [0, 0, 0, 0, 0.017, 0.022, -0.016], "Mo from the precursor alone": [0, 0, 0, 0, 0, -0.0099, -0.049], "still_changing_in_the_last_cycle": "325 to 375 °C", "at_400_°C_where_the_cycles_give_no_growth": {"left_on_each_nm2": {"N*": 9.4, "MoO2N*": 1.9, "Br*": 1.8, "MoO2*": 0.57}}}, "rev-vdW-DF2, if every adsorbate crowds every other": {"50 to 375 °C": "no growth of Mo2N, with solid MoO2 favoured", "400 °C": "self-limited growth, off the film's composition", "425 °C": "self-limited growth, off the film's composition; the precursor by itself deposits more if its residues can form MoO2", "450 to 650 °C": "self-limited growth, off the film's composition"}, "rev-vdW-DF2, if a metal atom can join or leave the film with one halogen, as at a kink": {"50 to 200 °C": "no growth of Mo2N, with solid MoO2 favoured", "225 to 400 °C": "no growth of Mo2N, with solid C favoured", "425 °C": "self-limited growth, off the film's composition, with solid C favoured", "450 °C": "self-limited growth, off the film's composition", "475 °C": "self-limited growth, off the film's composition, with solid C favoured", "500 to 650 °C": "self-limited growth, off the film's composition"}}, "one_simulated_cycle": {"about": "Cycle 100 of rev-vdW-DF2's simulation at 425 °C, on each nm². Only the largest amounts are given.", "doses": [{"dose": "MoO2Br2", "gases_given_off_less_taken_up": {"MoO2Br2(g)": -0.55, "MoOBr3(g)": 0.19, "Br2(g)": 0.14, "N2(g)": 0.051, "CO(g)": 0.026, "HCN(g)": 0.025, "H2(g)": 0.024}, "left_after_its_purge": {"N*": 11, "MoO2Br2*": 2.1, "O*": 0.74, "C2*": 0.57, "Br*": 0.47, "MoO2NBr*": 0.076}, "change_in_solids": {}}, {"dose": "(CH3)2NNH2", "gases_given_off_less_taken_up": {"H2(g)": 2.1, "(CH3)2NNH2(g)": -0.62, "HCN(g)": 0.58, "CO(g)": 0.52, "N2(g)": 0.14, "MoO2Br2(g)": 0.12, "CO2(g)": 0.061}, "left_after_its_purge": {"N*": 11, "MoO2Br2*": 1.5, "Br*": 1.2, "O*": 0.62, "C2*": 0.56, "MoO2NBr*": 0.15}, "change_in_solids": {"MoN(s)": 0.26}}]}, "simulated_window_up_to_400_°C": {"rev-vdW-DF2": "none", "r²SCAN+rVV10": "none", "optB88-vdW": "none", "RPBE": "none", "agreement": "No functional has one.", "rev-vdW-DF2, if every adsorbate crowds every other": "none", "rev-vdW-DF2, if the steps whose tops weren't found have no barrier": "none", "rev-vdW-DF2, if a metal atom can join or leave the film with one halogen, as at a kink": "none"}}